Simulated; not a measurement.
{"formula": "LaYBi2", "space_group": "R-3m", "property": "Bader charges", "method": {"name": "r²SCAN+rVV10, with Bader's analysis of the density", "program": "our DFT code", "known_error": "In our tests on over 100 crystals, our DFT code's and VASP's mean charges of an element differed by 0.01 e in the median, and by about 0.3 e at most, in perchlorates, where our DFT code's match a calculation with all the electrons."}, "notes": ["A Bader charge is not an oxidation state: in a salt it's usually smaller, and in an alloy it also counts how the atoms share the space.", "Our own script averages the atoms' charges, and gives any maximum of the density on a bond between two like atoms of a non-metal or metalloid to those atoms.", "Electrons between the atoms, as in an electride, count as an atom's unless the density has a maximum there.", "The values leave out spin–orbit coupling."], "structure": {"cell": {"a": 4.573, "c": 22.327}, "sites": [["La", "3a", 0, 0, 0], ["Y", "3b", 0, 0, 0.5], ["Bi", "6c", 0, 0, 0.2458]], "relaxed_in": "r²SCAN+rVV10", "starting_structure": "a calculated one from the Alexandria database"}, "values": {"mean_charges_e": {"La": 1.55, "Y": 1.71, "Bi": -1.63}, "mean_basin_volumes_Å3": {"La": 24.7, "Y": 17.9, "Bi": 46.1}}, "ground_state": {"method": "r²SCAN+rVV10", "program": "our DFT code", "energy_above_hull_meV_per_atom": 5, "magnetic_order": "none"}, "notes_on_the_results": {"notes": ["The remaining notes are on the crystal's structure and ground state.", "Spin–orbit coupling takes the ground state's density of states at the Fermi level from 0.11 to 0.16 per eV per atom."]}, "run_times": {"this_property": ["Our DFT code, r²SCAN+rVV10 single point with Bader charges (4 atoms, 1,728 k-points): 23 s on 4 vCPUs (AMD EPYC)."]}}